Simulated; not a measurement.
{"formula": "ErPt3", "space_group": "Pm-3m", "property": "an error bar on a formation energy", "method": {"name": "BEEF-vdW's ensemble, starting from the crystal as relaxed in r²SCAN", "program": "VASP 6.6.1", "settings": {"compare": "elements"}, "run_in": "BEEF-vdW", "as_run": ["Energies in BEEF-vdW, by VASP. Each spread is one standard deviation over its ensemble of functionals, with the structures and densities held.", "The crystal was relaxed again in BEEF-vdW, without spin, as its ground state had no moments, and its volume grew by 4.5%."], "by_quantity": ["formation energy: BEEF-vdW, with its ensemble's spread"], "in_general": "The crystal, its elements and competing phases are relaxed in BEEF-vdW, a trained functional with an ensemble of variants (Wellendorff et al., 2012). Of our 124 nonmagnetic compounds, 65% had a measured enthalpy within one spread. BEEF-vdW's formation enthalpies were 0.18 eV per atom too shallow for insulators, 0.12 for carbides, nitrides and borides, and about right for intermetallics. The spread misses errors that all variants share, as in NiO. VASP gives the energies, their parts, forces and stresses, and ASE makes the ensemble's members from the parts. Our own scripts step the structures to their minima, take differences between phases, and work out the members' spread and shares.", "caveats": ["Our PAW files hold the 4f electrons of Er in the core, as those of a trivalent ion, so its 4f moments and levels are left out unless a method treats that shell by name."]}, "notes": ["Energies in BEEF-vdW, by VASP. Each spread is one standard deviation over its ensemble of functionals, with the structures and densities held.", "It wasn't set against any competing phase."], "values": {"formation_energy_in_BEEF-vdW_in_eV_per_atom": -1.058, "spread_of_the_formation_energy_over_BEEF-vdW's_ensemble_in_eV_per_atom": 0.088}, "structure": {"cell": {"a": 4.066}, "sites": [["Er", "1a", 0, 0, 0], ["Pt", "3c", 0, 0.5, 0.5]], "relaxed_in": "r²SCAN", "starting_structure": "a measured one from the Crystallography Open Database"}, "notes_on_the_results": {"notes": ["The crystal was relaxed again in BEEF-vdW, without spin, as its ground state had no moments, and its volume grew by 4.5%.", "Formation energy: −1.058 eV per atom, with a spread of 0.088, from hcp Er (space group P6_3/mmc) and fcc Pt (space group Fm-3m, ferromagnetic in BEEF-vdW, unlike the real metal)."], "on_the_method": {"uncertainty_of_the_calculation": {"formation energy": "0.09 eV per atom"}}}, "run_times": {"this_calculation": ["VASP, BEEF-vdW single point (4 atoms, 5×5×5 k-mesh, light settings): 13 s on 16 vCPUs (AMD EPYC).", "The learned potential PET-OMat, finite-difference Hessian to precondition DFT's relaxation, 2 runs (4 atoms): 8 s each on 4 vCPUs (Intel Xeon).", "VASP, BEEF-vdW relaxation, 2 runs (4 atoms): 70 s (500 k-points, 4 steps) and 72 s (1,458 k-points, 3 steps) on 16 vCPUs.", "VASP, BEEF-vdW single point with its error ensemble, 3 runs: from 27 s (4 atoms, 1,458 k-points) to 33 s (2 atoms, 2,250 k-points) on 16 vCPUs, summing to 88 s.", "Together these used 66 vCPU-minutes."]}}